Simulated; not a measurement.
{"formula": "Ca11GaSb9", "space_group": "Iba2", "property": "refractive index and optical absorption", "method": {"name": "r²SCAN+rVV10 by independent particles, moved to HSE06's gap, without excitons, local fields, phonons or spin–orbit coupling", "program": "dft", "known_error": "In our tests on 54 crystals with direct gaps over 1.2 eV, it missed the refractive index measured below the gap by 3% on average, while Abbe numbers were about a quarter too high, and absorption near the edge was often only half the measured."}, "notes": ["Local fields, which are strong in a molecule or a molecular ion, would lower the index most along its bonds, and can halve the birefringence. If p, d or f levels of Sb form a band edge, spin–orbit coupling mixes them, which can brighten a weak or forbidden transition, though not one that parity forbids.", "The onsets share the error of HSE06's gap. In our tests on 150 semiconductors to which it gave 1 to 4 eV, HSE06 missed the measured gap by 0.3 eV on average, and was up to about 1 eV too narrow in ionic ones.", "Coordinates of k are in the reciprocal axes of the conventional cell.", "The remaining notes are on the crystal's structure and ground state.", "Without spin–orbit coupling, a narrow gap in r²SCAN+rVV10 of a compound of Sb, Te, Hg or Tl can be too wide as well as too narrow.", "With spin–orbit coupling a gap in r²SCAN+rVV10 is usually too narrow, so it needn't be nearer the real one than the gap without."], "caution": "The crystal's structure or ground state is in some doubt; see the notes after the results.", "structure": {"cell": {"a": 11.781, "b": 12.422, "c": 16.697}, "sites": [["Ca", "4a", 0, 0, 0], ["Ca", "8c", 0.0719, 0.2764, 0.0204], ["Ca", "8c", 0.0911, 0.2729, 0.3386], ["Ca", "8c", 0.1587, 0.1725, 0.6801], ["Ca", "8c", 0.1831, 0.4417, 0.8079], ["Ca", "8c", 0.183, 0.4474, 0.5517], ["Ga", "4a", 0, 0, 0.2846], ["Sb", "4b", 0, 0.5, 0.4284], ["Sb", "8c", 0.0356, 0.3905, 0.1822], ["Sb", "8c", 0.1307, 0.114, 0.177], ["Sb", "8c", 0.1445, 0.1367, 0.8674], ["Sb", "8c", 0.1773, 0.1784, 0.4978]], "relaxed_in": "r²SCAN+rVV10", "starting_structure": "a calculated one from the Materials Project"}, "values": {"refractive_index_at_long_wavelengths": 3.47, "electronic_permittivity": 12.1, "refractive_index_at_589_nm": 4.66, "refractive_index_at_589_nm_by_polarisation": {"along a": 4.39, "along b": 5.23, "along c": 4.3}, "birefringence_at_long_wavelengths": 0.219, "birefringence_at_589_nm": 0.928, "abbe_number": null, "onset_of_direct_absorption_at_1_per_μm_eV": 1.56, "onset_above_band_gap_eV": 0.18, "onset_of_direct_absorption_at_10_per_μm_eV": 1.83, "direct_absorption_at_589_nm_per_μm": 28, "efficiency_of_an_ideal_solar_cell_0.5_μm_thick_by_direct_absorption_percent": 28.3}, "ground_state": {"method": "r²SCAN+rVV10", "program": "dft", "energy_above_hull_meV_per_atom": 0, "magnetic_order": "none"}, "notes_on_the_results": {"notes": ["Every transition is moved up by 0.22 eV, which makes the least direct gap 1.38 eV, as in HSE06. That is also its band gap.", "The transition across r²SCAN+rVV10's least direct gap, at the zone-boundary point k = (0.5, 0.5, 0), is weak: its Kane energy 2|p|²/m is 0.02 eV, as a mean over polarisations (0.05 along a, 0.02 along b and 0.00 along c). The first transition at that point whose mean Kane energy is 1 eV or more lies 0.80 eV higher.", "The polarisations' onsets lie close together: their spread, from where one reaches 1 per μm to where all do, is 0.08 eV.", "Up to 8 eV, the mean ε₂, smoothed by 0.1 eV, has a peak of 17 at 2.5 eV.", "Light of 589 nm lies above the direct gap, so the index there is the real part of a complex one, which we haven't tested and which can change fast with the wavelength. The mean index doesn't rise from 656 nm to 486, where it is 4.69 and 4.01, so it has no Abbe number.", "Sunlight (AM1.5G) offers 33.7 mA/cm² above the band gap of 1.38 eV, of which a film 500 nm thick on a mirror, with no reflection at its front, absorbs 28.5. With only the radiative loss of a perfect absorber with that gap, a film's efficiency would be 28.3%.", "Spin–orbit coupling, which is left out, narrows the band gap by 0.11 eV, but hardly changes the least direct one.", "The remaining notes are on the crystal's structure and ground state.", "The ground state's band edges weren't searched for again with spin–orbit coupling, so its gap with that may be too wide."]}, "run_times": {"this_property": ["HSE06 single point with band energies (42 atoms, 4 k-points, bands at 5 k-points): 1.9 min on 32 vCPUs (Intel Xeon).", "r²SCAN+rVV10 single point with independent-particle optics (42 atoms, 16 k-points, 582 bands, k·p interpolation between the k-points): 3.7 min on 16 vCPUs (Intel Xeon).", "r²SCAN+rVV10 single point with independent-particle optics (42 atoms, 16 k-points, 1 k-point for the optics, 175 empty bands): 89 s on 16 vCPUs (Intel Xeon).", "Together these used 2.4 vCPU-hours."]}}